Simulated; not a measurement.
{"formula": "ZnSnO3", "space_group": "R3c", "property": "Seebeck coefficient against doping and temperature", "of": {"carriers": "holes"}, "method": {"name": "Boltzmann equation at a constant relaxation time, on HSE06's bands with spin–orbit coupling, as our own script fitted them to its levels and r²SCAN's", "program": "Our DFT code and BoltzTraP2 26.3.1", "known_error": "In our only tests with gaps over 1 eV in r²SCAN, on three oxides and TiCoSb, whose gaps reach 2.2 eV, it fell short of all 14 measured coefficients, typically by a third."}, "notes": ["BoltzTraP2 interpolated the bands from 151 k-points that symmetry leaves distinct, and misses further points near the edges by about 1 meV.", "Each mass is that of one parabolic band with as many holes and the same conductivity or Seebeck coefficient.", "The values without an axis are for grains of all orientations side by side.", "While one sign of carrier conducts, the coefficient depends on how the relaxation time changes with energy, and not on its length. The second set of values has scattering in proportion to the density of states, which in doped crystals missed measurements by more, nearly always falling short, and sometimes had the wrong sign.", "Doping only moves the Fermi level in the static crystal's bands, which is crude at 10²¹ per cm³. Phonon drag and polarons are left out, and whether the crystal can be so doped or so heated isn't calculated.", "The remaining notes are on the crystal's structure and ground state.", "The gap of an oxide of Zn, Cd, In or tetravalent Sn in r²SCAN is often half the real one."], "caution": "Some of these results are doubtful; see the notes after them.", "structure": {"cell": {"a": 5.27, "c": 14.021}, "sites": [["Zn", "6a", 0, 0, 0], ["Sn", "6a", 0, 0, 0.2179], ["O", "18b", 0.0358, 0.3569, 0.2876]], "relaxed_in": "r²SCAN", "starting_structure": "a calculated one from the Materials Project"}, "values": {"net_doping_per_cm3": [1e+18, 1e+19, 1e+20, 1e+21], "seebeck_coefficient_microvolt_per_K": {"300 K": [763, 564, 366, 172], "600 K": [831, 633, 435, 238], "900 K": [874, 676, 477, 280]}, "seebeck_coefficient_with_scattering_by_density_of_states_microvolt_per_K": {"300 K": [722, 524, 327, 137], "600 K": [788, 589, 391, 194], "900 K": [833, 635, 436, 240]}, "seebeck_coefficient_by_axis_microvolt_per_K": {"a": {"300 K": [759, 560, 362, 167], "600 K": [825, 626, 428, 231], "900 K": [867, 669, 471, 274]}, "c": {"300 K": [777, 579, 381, 187], "600 K": [852, 654, 456, 259], "900 K": [892, 694, 496, 298]}}, "conductivity_over_relaxation_time_1e18_per_ohm_m_s": {"300 K": [0.0082, 0.082, 0.82, 8.2], "600 K": [0.0068, 0.068, 0.67, 6.5], "900 K": [0.0052, 0.052, 0.52, 5.0]}, "conductivity_over_relaxation_time_by_axis_1e18_per_ohm_m_s": {"a": {"300 K": [0.0097, 0.097, 0.97, 9.6], "600 K": [0.0077, 0.077, 0.77, 7.3], "900 K": [0.0058, 0.058, 0.57, 5.5]}, "c": {"300 K": [0.0052, 0.052, 0.52, 5.4], "600 K": [0.0049, 0.049, 0.49, 4.9], "900 K": [0.0042, 0.042, 0.42, 4.1]}}, "fermi_level_below_the_valence_band_top_eV": {"300 K": [-0.16, -0.1, -0.04, 0.03], "600 K": [-0.39, -0.27, -0.15, -0.02], "900 K": [-0.63, -0.45, -0.28, -0.09]}, "conductivity_mass_in_electron_masses": {"300 K": [3.4, 3.4, 3.4, 3.4], "600 K": [4.2, 4.2, 4.2, 4.3], "900 K": [5.4, 5.4, 5.4, 5.6]}, "seebeck_mass_in_electron_masses": {"300 K": [8.0, 8.0, 8.0, 7.5], "600 K": [6.8, 6.8, 6.8, 6.6], "900 K": [6.3, 6.3, 6.3, 6.2]}, "highest_power_factor_over_relaxation_time_1e10_W_per_m_K2_s": {"300 K": 24, "600 K": 37, "900 K": 40}, "doping_at_that_power_factor_per_cm3": {"300 K": 1e+21, "600 K": 1e+21, "900 K": 1e+21}, "seebeck_coefficient_at_that_power_factor_microvolt_per_K": {"300 K": 172, "600 K": 238, "900 K": 280}, "gap_of_these_bands_eV": 3.14}, "ground_state": {"method": "r²SCAN", "program": "our DFT code", "energy_above_hull_meV_per_atom": 32, "magnetic_order": "none"}, "notes_on_the_results": {"notes": ["The bands are r²SCAN's, corrected by a fit to HSE06's own levels at 42 k-points. Near the edges the fit misses a point that is left out of it by about 4 meV, on average.", "The bands have a gap of 3.14 eV, against a gap of 1.99 eV in r²SCAN with spin–orbit coupling.", "Within 0.3 eV of their top, the valence bands have maxima at Γ (one valley, shared by 2 bands), at the zone-boundary point k = (0, 0.5, 1) (3 valleys, 0.20 eV lower), at the zone-boundary point k = (0, 0, 1.5) (one valley, shared by 3 bands of one spin, 0.26 eV lower) and at a point near k = (0, 0.25, 0.07) (6 valleys, 0.29 eV lower). Here k is in the reciprocal axes of the conventional cell. Valleys with a barrier of under 15 meV between them count as one. Where the coupling parts the spins, a valley that is named for a point may lie beside it.", "The highest power factor is sought among the dopings of 10¹⁷ to 10²¹ per cm³ that give the coefficient the carriers' own sign, and leave the Fermi level within 0.5 eV of the gap. At 300, 600 and 900 K it is still rising at one of those limits.", "The remaining notes are on the crystal's structure and ground state.", "Only estimates put some other structures of this formula higher, so one may still be lower. They rest partly on a stored DFT result in VASP's r²SCAN+rVV10, shifted by a fit to the scale of our DFT code's r²SCAN, and partly on a structure that a learned potential relaxed, and DFT didn't."]}, "run_times": {"this_property": ["Our DFT code, r²SCAN+SOC single point with band energies, 4 runs (10 atoms, 108 k-points): from 18 s (bands at 22 k-points) to 24 s (bands at 64 k-points) on 16 vCPUs (AMD EPYC), summing to 84 s.", "Our DFT code, r²SCAN+SOC single point with band energies (10 atoms, 108 k-points, bands at 10 k-points): 32 s on 4 vCPUs (AMD EPYC).", "Gaussian-process model of a hybrid's correction to the bands, 3 runs: 1 to 2 s each on 4 vCPUs (AMD EPYC), summing to 4 s.", "Our DFT code, HSE06+SOC single point with band energies, 2 runs (10 atoms, 50 k-points, light settings): 4.1 min (bands at 14 k-points) and 5.5 min (bands at 18 k-points) on 16 vCPUs (AMD EPYC).", "BoltzTraP2, band interpolation and Boltzmann transport (10 atoms, 20 bands, 151 irreducible k-points): 10 s on 4 vCPUs (AMD EPYC).", "BoltzTraP2, band interpolation and search for valleys (10 atoms, 20 bands, 151 irreducible k-points): 3 s on 4 vCPUs (AMD EPYC).", "Together these used 3.0 vCPU-hours."]}}